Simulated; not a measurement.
{"material": "amorphous Ta₅₁La₃₄Nb₁₅ oxide", "family": "optical oxide films and glasses", "design": {"base": "Ta", "second": "La", "second_percent": 34, "third": "Nb", "third_percent": 15, "fourth": null, "fourth_percent": 0}, "nominal_atomic_percent": {"La": 10.76, "Nb": 4.75, "O": 68.35, "Ta": 16.14}, "method": "One cell of this glass, which learned potentials quenched from the melt and DFT then relaxed. One cell's values scatter about the glass's. Springs kept the hot anions from pairing. So fast a quench leaves more disorder than a real glass has, and the composition may really crystallise or unmix. VASP then calculated the cells in r²SCAN+rVV10 at one k-point, without spin. A cell counts as relaxed if no force is over 0.15 eV/Å. A learned potential proposes how the ions follow a strain or a field, and directions in which it slides are pinned. That can leave one cell's modulus a fifth too high. The moduli are Voigt's averages, an upper bound. Neighbours are counted within 1.32 times the cation's usual distance to its three nearest anions, and their means are over the cations. The mean bond length averages each kind of bond's median. The formation energy is from the elements' crystals and molecules, whose runs had their own cutoff and k-meshes, with no correction. The electrons' responses are plain r²SCAN's. The spectrum is of independent electrons on a finer mesh, with the empty bands raised by HSE06's shift. Tauc's line is fitted where α is 30,000 to 200,000 per cm, and no gap is given where it ends well below the cells' lowest transitions. The index is at 633 nm, from ε∞ in a finite field, with that spectrum's dispersion.", "check_against_measurements": {"summary": "Against measurements on dense films and bulk glasses of oxides and oxynitrides, this method's mean error, and its root-mean-square error in a change, were: density 1% low and 5% (45 cases); Young's modulus 18% low and 21% (29 cases); index 1% high and 3% (34 cases); dielectric constant κ 3% low and 37% (76 cases); Tauc gap 13% low and 23% (31 cases, and 1 with no value). Over amorphous materials of all sorts, they were 1% high and 2% for 50 bond lengths, and 1% high and 13% for 53 coordination numbers. No formation energy or thermal conductivity was compared.", "properties": {"density": {"bar": "met", "least_change_taken_as_resolved": "12%"}, "Young's modulus": {"bar": "missed, with an error in a change of 21% (23% among films), against a bar of 11% and 64% for predicting no change", "least_change_taken_as_resolved": "26%"}, "refractive index": {"bar": "missed, with an error in a change of 4.1% among films, against a bar of 3.5% and 19% for predicting no change", "least_change_taken_as_resolved": "7%"}, "dielectric constant κ": {"bar": "missed, with an error in a change of 37% (45% among films), against a bar of 15% and 90% for predicting no change", "least_change_taken_as_resolved": "57%"}, "Tauc gap": {"bar": "missed, with an error in a change of 23%, against a bar of 9% and 39% for predicting no change", "least_change_taken_as_resolved": "26%"}, "mean bond length": {"bar": "missed, with an error in a change of 2.7% among films, against a bar of 2% and 22% for predicting no change", "least_change_taken_as_resolved": "4%"}, "mean coordination number": {"bar": "missed, with an error in a change of 13% (15% among films), against a bar of 10% and 69% for predicting no change", "least_change_taken_as_resolved": "17%"}}}, "known_limit": "In the comparison with measurements, five of nine films with much La or Zr had a calculated κ of 1.6 to 1.8 times the measured one, though two of LaLuO₃ had a third too little. So a rise in κ that comes from adding either may not be real.", "atoms_in_the_cell": {"La": 11, "Nb": 5, "O": 69, "Ta": 16}, "density_g_per_cm3": 6.905, "youngs_modulus_gpa": 95.944, "mean_coordination": 6.438, "mean_bond_length_angstrom": 2.201, "formation_energy_ev_per_atom": -3.289, "static_dielectric_constant": 19.288, "refractive_index": 2.097, "tauc_gap_ev": 4.76, "bulk_modulus_gpa": 82.702, "shear_modulus_gpa": 36.714, "electronic_dielectric_constant": 4.233, "hse06_gap_between_levels_at_gamma_ev": 4.521, "failures": [], "structure_from_the_learned_potential": {"cubic_cell_side_angstrom": 11.41, "positions_angstrom": {"La": [[6.566, 0.209, 4.122], [8.303, 1.38, 0.833], [10.419, 2.573, 4.335], [2.754, 0.047, 9.033], [0.189, 6.309, 1.529], [4.765, 6.2, 0.235], [10.176, 6.171, 9.106], [1.657, 3.618, 10.574], [9.069, 6.864, 5.136], [3.557, 5.823, 8.174], [2.206, 0.213, 5.317]], "Nb": [[6.999, 3.592, 4.374], [6.972, 6.832, 7.809], [9.81, 10.123, 3.452], [7.407, 7.899, 2.213], [8.281, 4.698, 0.461]], "O": [[1.478, 2.011, 3.179], [1.049, 0.349, 0.419], [6.981, 7.397, 3.972], [2.635, 8.12, 8.362], [4.809, 10.335, 5.212], [6.965, 11.159, 6.559], [0.778, 2.003, 5.783], [6.131, 2.154, 10.781], [1.619, 7.777, 2.657], [10.09, 2.115, 7.32], [8.566, 11.263, 2.808], [2.468, 3.735, 7.237], [1.407, 10.343, 7.165], [6.036, 2.739, 5.747], [7.007, 8.936, 8.247], [4.177, 7.493, 3.962], [5.211, 3.696, 8.209], [1.362, 4.153, 1.497], [6.584, 9.641, 2.557], [8.484, 3.244, 10.601], [1.981, 4.952, 4.035], [9.219, 8.32, 2.425], [5.947, 5.01, 3.78], [0.162, 7.943, 8.398], [7.004, 10.456, 10.864], [0.118, 8.323, 0.055], [4.389, 5.18, 5.958], [10.876, 5.965, 3.751], [3.123, 7.846, 11.0], [3.376, 1.944, 10.336], [2.095, 6.644, 6.37], [9.656, 10.868, 10.857], [3.682, 1.333, 6.884], [1.142, 1.774, 8.781], [8.703, 4.211, 4.719], [1.174, 9.961, 9.956], [3.907, 4.959, 2.061], [8.973, 8.241, 10.074], [0.991, 6.184, 10.372], [11.299, 4.547, 6.095], [8.77, 3.612, 1.806], [6.456, 4.693, 10.965], [7.466, 2.119, 8.265], [3.593, 2.88, 4.55], [5.895, 0.419, 1.52], [8.822, 7.184, 7.441], [0.083, 4.228, 8.787], [4.073, 9.282, 1.845], [6.987, 2.292, 3.088], [6.268, 8.197, 0.566], [8.552, 1.334, 5.277], [2.2, 10.725, 3.041], [4.558, 10.339, 8.136], [11.171, 11.35, 4.101], [9.083, 9.37, 4.914], [2.247, 9.076, 5.144], [10.514, 1.493, 2.008], [5.593, 6.647, 9.067], [7.729, 5.116, 8.662], [6.959, 5.877, 6.142], [7.37, 6.11, 1.578], [5.521, 7.829, 6.49], [9.78, 5.717, 0.05], [9.012, 10.962, 8.257], [11.335, 7.616, 5.719], [3.723, 2.305, 1.645], [3.435, 4.896, 10.273], [4.27, 11.019, 11.147], [11.153, 10.119, 1.883]], "Ta": [[8.19, 9.764, 9.566], [5.533, 9.985, 0.882], [11.314, 10.223, 11.366], [1.574, 7.957, 10.05], [4.109, 3.051, 6.348], [0.804, 5.847, 5.166], [5.36, 6.438, 4.959], [0.719, 0.555, 2.31], [0.542, 2.915, 7.473], [1.299, 8.462, 6.911], [2.867, 8.86, 3.345], [6.716, 3.594, 9.326], [2.791, 3.71, 2.745], [8.534, 1.055, 7.183], [5.639, 9.819, 6.827], [4.617, 1.465, 0.228]]}}, "structure_relaxed_by_dft": {"cubic_cell_side_angstrom": 11.295, "positions_angstrom": {"La": [[6.436, 0.222, 4.054], [8.238, 1.388, 0.869], [10.642, 3.127, 3.764], [2.698, 11.121, 8.822], [0.006, 6.313, 1.456], [4.624, 6.133, 0.344], [10.145, 5.777, 8.89], [1.672, 3.347, 10.607], [9.032, 6.723, 5.177], [3.454, 5.839, 8.197], [2.164, 0.326, 5.094]], "Nb": [[7.093, 3.429, 4.39], [6.93, 6.795, 7.857], [9.671, 9.929, 3.459], [7.323, 7.752, 2.252], [8.133, 4.738, 0.504]], "O": [[1.552, 1.783, 3.038], [0.937, 0.258, 0.261], [6.953, 7.277, 4.026], [2.657, 8.411, 8.139], [4.771, 10.318, 5.272], [7.077, 10.999, 6.377], [0.633, 2.133, 5.572], [6.062, 2.037, 10.649], [1.576, 7.375, 2.941], [9.937, 2.248, 7.321], [8.435, 11.1, 2.814], [2.41, 3.747, 7.154], [1.202, 10.375, 6.903], [5.939, 2.629, 5.693], [7.074, 8.873, 8.38], [4.237, 7.441, 3.992], [5.084, 3.652, 8.14], [1.169, 4.075, 1.651], [6.382, 9.435, 2.587], [8.361, 3.265, 10.558], [1.685, 4.462, 4.213], [9.162, 8.078, 2.452], [5.95, 4.856, 3.902], [0.378, 7.503, 8.195], [6.962, 10.465, 10.865], [0.569, 8.341, 0.272], [4.343, 5.104, 5.992], [10.747, 5.744, 3.719], [3.157, 7.496, 10.432], [3.339, 1.747, 10.08], [2.238, 6.696, 6.162], [9.487, 11.252, 10.707], [3.548, 1.3, 6.822], [1.153, 1.577, 8.485], [8.704, 4.29, 4.663], [0.876, 9.782, 9.607], [3.728, 5.021, 2.264], [9.543, 8.79, 10.179], [0.793, 6.088, 10.401], [11.14, 4.883, 6.352], [8.998, 3.835, 1.825], [6.272, 4.588, 10.954], [7.314, 2.137, 8.174], [3.578, 2.748, 4.473], [5.622, 0.332, 1.595], [8.79, 7.128, 7.522], [0.175, 3.967, 8.91], [3.992, 8.741, 1.616], [6.969, 2.34, 2.909], [6.367, 8.094, 0.481], [8.315, 1.661, 5.15], [2.199, 10.438, 2.778], [4.832, 10.487, 8.193], [11.142, 11.023, 3.986], [8.885, 9.227, 4.912], [2.351, 9.097, 5.04], [10.427, 1.502, 1.987], [5.541, 6.541, 9.073], [7.65, 5.045, 8.667], [6.933, 5.8, 6.213], [7.084, 5.966, 1.691], [5.556, 7.784, 6.531], [9.373, 5.971, 11.222], [8.915, 11.006, 8.149], [11.271, 7.669, 5.511], [3.584, 2.42, 1.394], [3.335, 4.744, 10.25], [4.148, 10.752, 11.038], [10.75, 10.026, 1.691]], "Ta": [[8.22, 9.934, 9.537], [5.448, 9.777, 0.851], [10.97, 10.071, 11.05], [1.437, 7.83, 9.878], [4.071, 3.008, 6.331], [0.852, 5.871, 5.14], [5.375, 6.32, 5.0], [0.664, 0.365, 2.165], [0.554, 2.861, 7.348], [1.37, 8.513, 6.696], [2.86, 8.617, 3.243], [6.571, 3.55, 9.301], [2.729, 3.601, 2.784], [8.421, 1.219, 7.022], [5.702, 9.773, 6.816], [4.525, 1.346, 0.161]]}}, "run_times": ["melt and quench on the learned potential PET-MAD-S 1.6 (with VASP's single points, to correct its pressure), 6 runs (101 to 102 atoms): 9,608 to 10,499 s each on 4 vCPUs (AMD EPYC).", "r²SCAN+rVV10 relaxation in VASP, 6 runs (101 to 102 atoms): 846 to 4,076 s each on 16 vCPUs (AMD EPYC, Intel Xeon).", "r²SCAN response to a field in VASP, 4 runs (101 atoms): 2,169 to 4,315 s each on 16 vCPUs (AMD EPYC, Intel Xeon).", "r²SCAN+rVV10 force constants in VASP, 4 runs (101 atoms): 965 to 2,422 s each on 16 vCPUs (AMD EPYC, Intel Xeon).", "r²SCAN+rVV10 elastic constants in VASP, 4 runs (101 to 102 atoms): 1,321 to 1,976 s each on 16 vCPUs (AMD EPYC, Intel Xeon).", "HSE06 levels in VASP, 4 runs (101 atoms): 409 to 633 s each on 16 vCPUs (AMD EPYC, Intel Xeon).", "r²SCAN optical spectrum in VASP, 4 runs (101 atoms): 718 to 1,069 s each on 16 vCPUs (AMD EPYC, Intel Xeon).", "r²SCAN response to a field in VASP (again, by damped steps, as the Born charges had missed their sum rule) (101 atoms): 3,969 s on 16 vCPUs (Intel Xeon).", "r²SCAN+rVV10 elastic constants in VASP, with no result, 2 runs: 2,164 to 3,605 s each on 16 vCPUs (AMD EPYC, Intel Xeon)."]}